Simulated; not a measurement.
{"formula": "MgZn2(AsO4)2", "space_group": "P2_1/c", "property": "point defect", "of": {"defect": "As on Mg's site"}, "method": {"name": "r²SCAN supercell at one k-point, searched from several starting structures in PBEsol, corrected for its size, and set against HSE06's band edges", "program": "VASP 6.6.1, with our DFT code for the band edges and the permittivity, and pydefect 0.10.1 for the correction"}, "notes": ["Charges from +3 to +1 were calculated, in a supercell of 78 atoms whose images lie 9.9 Å apart. There, at one mean-value k-point, away from Γ, VASP relaxed eleven defect structures with PBEsol, and then, with r²SCAN, the best at each charge that the defect held. A relaxation stops, often at its first step in the second functional, once it is predicted to gain under 4 meV more in the first or 8 meV in the second, and that gain is counted. One that runs out of steps may have up to 50 meV left. The size correction (after Kumagai and Oba) uses a static permittivity of 6.4 to 8.3 by axis.", "The remaining notes are on the crystal's structure and ground state.", "The gap in r²SCAN is typically 20 to 30% too narrow, by our tests."], "caution": "Some of these results are doubtful; see the notes after them.", "structure": {"cell": {"a": 5.296, "b": 8.401, "c": 8.871, "beta": 119.76}, "sites": [["Mg", "2a", 0, 0, 0], ["Zn", "4e", 0.0175, 0.1388, 0.6127], ["As", "4e", 0.3536, 0.6939, 0.3062], ["O", "4e", 0.1762, 0.6278, 0.7436], ["O", "4e", 0.2132, 0.5668, 0.1357], ["O", "4e", 0.2753, 0.6365, 0.4595], ["O", "4e", 0.2847, 0.1982, 0.1155]], "relaxed_in": "r²SCAN", "starting_structure": "a calculated one from the Materials Project"}, "values": {"host_band_gap_eV": 4.89, "stable_charges": [1], "further_charges_may_be_stable": true, "transition_levels": [], "formation_energy_with_fermi_level_at_valence_band_top_eV": {"+1": -1.08}, "formation_energy_with_fermi_level_in_mid_gap_eV": 1.37, "growth_for_these_energies": {"favours_the_defect": "most", "chemical_potentials_from_elements_at_0_K_eV": {"As": -0.97, "Mg": -5.23}, "in_equilibrium_with": ["solid Zn₃(AsO₄)₂ from the Materials Project", "solid As₂O₃ from the Materials Project", "solid MgAs₂O₆ (structure by analogy)"]}, "opposite_growth": {"chemical_potentials_from_elements_at_0_K_eV": {"As": -2.35, "Mg": -5.17}, "in_equilibrium_with": ["O₂ gas at 1000 K and 1 bar", "solid Mg₃(AsO₄)₂ from the Materials Project", "solid ZnO from the Materials Project"], "adds_to_formation_energy_eV": 1.43}}, "ground_state": {"method": "r²SCAN", "program": "our DFT code", "energy_above_hull_meV_per_atom": 0, "magnetic_order": "none"}, "notes_on_the_results": {"notes": ["Aligned by the mean electrostatic potential, HSE06's valence-band top lies 0.90 eV below r²SCAN's, and its conduction-band bottom 0.44 eV above r²SCAN's, whose gap is 3.55 eV with the supercell's settings. Unless it is said below, a deep level stays put while those edges move, so its depth changes by that edge's shift.", "At a charge of +3, it has 6 O at 1.82 to 1.95 Å, where Mg had 6 O at 2.02 to 2.17 Å. At a charge of +1, it has 6 O at 2.03 to 2.24 Å, where Mg had 6 O at 2.02 to 2.17 Å.", "The following capture's numbers are only for information, and aren't settled, since the energy of one of its two charges isn't. At a charge of +3 the defect can capture an electron from the conduction-band bottom, which frees 3.46 eV. The atoms then move, by 2.8 amu^½ Å in mass-weighted distance, and give 1.22 eV to phonons, so the emission peaks at 2.24 eV. Of that relaxation, 0.33 eV is the correction for the cell's size, mostly for the ions' polarisation beyond it. The motion and its forces are only those within the cell. By the forces that set off that motion, the phonons' mean energy is 67 meV, and so the Huang–Rhys factor is 18. That makes the band 0.67 eV wide at half its height in the cold, and 0.73 eV at 300 K. The two states' parabolas cross 1.0 eV up, which is the classical barrier to capture without light. Any error in HSE06's gap passes into these energies. This capture is at the level (+3/+2), 1.43 eV above the valence-band top and 3.46 eV below the conduction-band bottom. That isn't among the levels above, since the state at a charge of +2 misses being stable by 0.11 eV where it comes nearest. In that state, with one unpaired electron and 47% of the atoms' spin on one As and two O, it has 6 O at 1.94 to 2.08 Å, where Mg had 6 O at 2.02 to 2.17 Å.", "No run was made at a negative charge, since the search stops where PBEsol shows no level of the defect's own for more electrons, so such a state isn't ruled out. No search was made for a distortion that traps its electron on the host's atoms, and one so light is taken to stay free.", "At a charge of +3, but for the move of the valence-band top to HSE06's, holes are bound hardly more deeply than in the perfect crystal, if at all, and may lie on the host. So that charge isn't counted. Whether a charge more positive than +1 is stable isn't known, since that turns on an energy that this method can't give. No charge more negative than +1 was calculated. The defect may rearrange again to take more carriers, so which of those are stable isn't known.", "These numbers aren't settled, and are only for information. With the Fermi level at the valence-band top, the formation energy came out at −3.72 eV at a charge of +3, −2.29 eV at +2 and 3.71 eV at 0. Counted from the valence-band top, the runs put the level (+3/+1) at 1.32 eV and the level (+1/0) at 4.79 eV.", "O₂ is taken as no richer than at 1000 K and 1 bar, and all else is at 0 K. With the Fermi level less than 1.08 eV above the valence-band top its energy is below zero, so it would form until it had pushed the Fermi level back.", "Only the nearest neighbours are listed, so longer bonds may be left out. HSE06 often makes so wide a gap too narrow, by a few tenths of an eV or, in the widest, by over 2 eV, so levels may lie further from one edge or both than is given, and one just inside the true gap may be missed. The edges' error also passes into the formation energies of charged states, and of those with a shallow or localised carrier."], "on_the_method": {"known_error": "This sort of defect wasn't checked systematically, but donors' levels deeper than 0.1 eV were 0.4 eV from measured ones on average, and anion vacancies' 0.6 eV; formation energies were 0.5 eV off for Schottky and Frenkel pairs, nearly all in halides, and a like calculation of neutral oxygen vacancies was 0.8 eV off."}}, "run_times": {"this_property": ["Our DFT code, r²SCAN single point (26 atoms, 36 k-points): 28 s on 4 vCPUs (Intel Xeon).", "Our DFT code, HSE06 single point with band energies (26 atoms, 20 k-points, bands at 4 k-points): 2.4 min on 16 vCPUs (Intel Xeon).", "Our DFT code, r²SCAN single point with band energies (26 atoms, 60 k-points, bands at 4 k-points): 6 s on 16 vCPUs (AMD EPYC).", "Our DFT code, r²SCAN DFPT Γ-point phonons, permittivity and Born charges with their ground state (26 atoms, 36 k-points, further k-points of its own for the field's response): 1.9 min on 16 vCPUs (Intel Xeon).", "pydefect, finite-size charge corrections, 16 runs: 2 to 3 s each on 4 vCPUs (AMD EPYC), summing to 43 s.", "Its runs, timed or not, include those on the perfect crystal, and any on an element, but not those behind its hull of competing phases."]}}